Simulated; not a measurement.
{"material": "amorphous SiO₂/largely crystalline HfO₂ with an oxide layer of Ac, at 10.9×10¹⁴ cations/cm²", "family": "thinner and thicker dipole layers between amorphous silica and largely crystalline hafnia", "design": {"dopant": "Ac", "codopant": null, "share": 50, "cations": 12}, "added_cations_1e14_per_cm2": {"Ac": 10.88}, "method": "Learned potentials made this structure. NEP89 quenched the two films, and PET-MAD relaxed them, and then, with every mass set to 25 u, melted the middle of the stack at 5000 K, held it at 3200 K for 4.5 ps, cooled it to 1400 K in 9 ps and then to 100 K, and relaxed it. r²SCAN at 500 eV (PAW, Γ point, dipole correction) then relaxed it for up to 12 steps, towards 0.12 eV/Å. Atoms tagged 0 stayed where the potentials put them, and those tagged 2 moved as one body. The undoped stacks' and crystalline oxides' values were calculated beforehand in the DFT code, with the same PAW files. A threshold shift is the vacuum step of a blank, which is the same stack with a layer of HfO₂, less this stack's. The blank's layer has as many cations as this one. What HSE06 adds to the blank is taken from a blank with eight. No cell was tested for whether bonds still join the silica to the hafnia.", "check_against_measurements": "At this dose the method failed its check. With La, Al and Y, mean shifts from the blank were 0.37 V off, where predicting no shift gives 0.29, though the three came out in the measured order. From the stack with no layer, which wasn't the check's zero, they were 0.20 V off. The measured values were interpolated or scaled from other doses, and the other elements and quantities are unchecked at this one. No measured shift was compared for Ac.", "limits": "There is no silicon channel, gate metal or fixed charge, and the layer was put at the interface by hand. The potentials have no explicit long-range electrostatics. PET-MAD's energies favour large dipoles more than r²SCAN's do, so it probably exaggerates differences between layers. The slab's free faces can set its gap. The melt's height is fixed by an assumed volume for each oxide, which the added thickness mostly repeats.", "note": "This is one small glass. Its step scatters from glass to glass by 0.6 to 1.2 V, depending on the layer, so only the mean of many is a prediction. A state's shares are as the DFT code divides it among the atoms, and another division would give other shares.", "zero_of_the_shifts": "The blank only adds HfO₂ to HfO₂, which should shift nothing, yet its vacuum step lies 0.41 ± 0.05 V from that of the stack with no layer, for an unknown cause. So the zero of these shifts is unsure by about that much, and those from the blank were mostly more negative than the measured ones.", "threshold_shift_of_all_cells_V": {"mean": -0.761, "standard_error": 0.081, "cells": 127, "mean_from_the_stack_with_no_layer": -0.349}, "r2SCAN": {"vacuum_step_hafnia_less_silica_eV": -2.239, "slab_gap_eV": 3.326, "highest_filled_state_shares": {"O": 0.9, "Si": 0.01, "Hf": 0.0, "Ac": 0.09}, "lowest_empty_state_shares": {"O": 0.43, "Si": 0.0, "Hf": 0.57, "Ac": 0.01}, "threshold_shift_V": 0.429, "largest_force_left_eV_per_angstrom": 0.554, "dopants": {"Ac": {"effective_coordination_number": 5.48, "oxygen_bond_angstrom": 2.53, "share_of_its_oxygens_on_Si": 0.5, "share_of_its_oxygens_on_Hf": 0.39}}, "Si_O_Si_bridges": 40, "oxygens_on_one_Si": 16, "O_O_bonds": 0}, "structure_from_the_learned_potentials": {"cell_angstrom": [10.5, 10.5, 31.0], "elements": "O Si Si Si O O O Si O O O Si Si O Si O Si Si Si O Si O O Si O O O Si Si O O O O O Si O O Si O O Si O O O O Si O O Si O O O O Si O Si O O O Si Si O O Si O O O O O O O O Hf O O Hf O O O O Hf O O Hf Hf O Hf O O O Hf O Hf O O O O O Hf O Hf O O O Hf O O Hf O O Hf Hf O O Hf O O O O Hf Hf O O O O Hf O Hf O O Hf O O O Hf O O O Hf O Hf O O Hf Ac O Ac Ac Ac O O Ac Ac O O O O O O O O Ac O Ac Ac O O O O O Ac O Ac Ac", "tags": "111000111110010001101110010110011100010110000011001010110000011100100001212122111212211222111112212121112212111121222211221111222212112222221121111111111111111111111111111111", "positions_angstrom": [[4.231, 2.329, 11.829], [4.243, 3.896, 11.382], [6.702, 6.96, 8.952], [1.159, 3.825, 5.791], [6.919, 7.622, 5.806], [6.469, 1.469, 6.028], [9.952, 4.432, 9.811], [8.323, 4.376, 10.169], [5.114, 0.319, 13.358], [9.84, 0.874, 9.935], [8.159, 4.582, 11.777], [8.874, 3.632, 6.116], [10.361, 4.846, 8.291], [10.221, 2.181, 18.614], [3.841, 4.795, 5.594], [1.033, 4.197, 7.377], [7.846, 0.888, 6.705], [8.195, 1.191, 9.76], [6.953, 5.053, 12.794], [4.77, 3.497, 5.195], [3.679, 8.2, 14.86], [7.58, 0.476, 11.065], [7.053, 4.151, 14.192], [8.081, 8.376, 6.69], [1.217, 0.791, 8.027], [2.865, 7.28, 15.926], [1.856, 8.238, 7.208], [0.202, 4.154, 14.467], [0.505, 10.481, 9.204], [8.982, 2.022, 6.409], [10.392, 9.069, 8.66], [3.028, 4.668, 12.075], [6.113, 7.559, 10.297], [3.1, 8.006, 10.328], [2.26, 1.358, 6.925], [3.602, 4.779, 7.194], [3.718, 9.927, 8.418], [1.682, 10.004, 13.72], [2.317, 4.683, 5.002], [7.937, 2.815, 9.861], [7.939, 3.645, 15.481], [7.567, 8.204, 8.25], [1.594, 2.268, 5.776], [10.159, 4.002, 5.164], [4.715, 6.122, 5.273], [6.066, 3.047, 6.079], [1.708, 10.184, 10.245], [4.238, 10.296, 11.0], [0.318, 7.854, 7.684], [0.245, 6.421, 8.457], [2.47, 0.579, 12.792], [8.157, 9.908, 6.149], [5.579, 1.18, 17.704], [4.162, 3.597, 8.136], [10.215, 3.215, 13.291], [3.208, 9.547, 9.949], [7.372, 3.883, 5.554], [3.384, 2.216, 7.737], [7.768, 0.681, 8.291], [3.17, 9.232, 7.042], [5.41, 7.195, 6.283], [4.164, 3.94, 9.734], [7.533, 5.573, 9.394], [4.018, 0.808, 12.284], [5.585, 6.609, 7.798], [2.811, 0.039, 6.148], [5.6, 4.577, 12.007], [9.612, 7.793, 6.563], [8.996, 4.578, 7.439], [4.389, 8.449, 6.351], [5.712, 3.369, 7.65], [9.403, 4.425, 15.493], [4.136, 0.105, 25.569], [9.46, 1.729, 21.916], [5.608, 0.106, 24.184], [8.544, 10.419, 21.828], [2.844, 8.863, 25.941], [8.129, 7.105, 23.99], [4.642, 5.548, 17.484], [7.484, 10.405, 20.1], [5.794, 9.209, 20.304], [8.132, 3.606, 23.991], [1.762, 8.425, 22.196], [4.136, 3.606, 25.572], [6.72, 5.359, 24.476], [4.267, 8.799, 21.632], [2.414, 3.672, 21.864], [5.603, 7.107, 24.182], [0.037, 1.856, 25.992], [0.037, 8.857, 25.995], [8.928, 3.684, 22.002], [6.736, 5.285, 22.363], [3.867, 1.53, 18.726], [9.329, 5.769, 21.811], [0.366, 7.169, 19.627], [2.883, 0.107, 23.984], [5.284, 8.855, 25.997], [2.272, 0.526, 20.161], [9.388, 3.606, 25.572], [0.404, 0.247, 14.438], [1.47, 5.36, 24.47], [1.944, 5.394, 17.768], [1.242, 3.356, 15.472], [0.284, 3.682, 21.081], [1.473, 1.858, 24.469], [0.352, 7.109, 24.179], [7.158, 7.47, 19.97], [6.723, 1.856, 24.477], [6.88, 2.061, 22.354], [2.506, 3.152, 19.917], [0.34, 7.152, 21.589], [7.709, 7.028, 21.852], [5.608, 3.607, 24.185], [7.74, 3.766, 20.454], [1.472, 8.858, 24.468], [0.357, 0.108, 24.178], [0.035, 5.358, 25.995], [5.282, 5.357, 25.998], [1.676, 1.758, 22.338], [5.715, 3.534, 21.585], [9.386, 7.107, 25.572], [8.134, 0.1, 23.992], [4.117, 4.95, 21.758], [3.356, 3.095, 17.488], [4.105, 2.301, 22.026], [0.526, 1.656, 20.443], [2.881, 3.608, 23.988], [9.391, 0.104, 25.571], [8.094, 5.359, 25.946], [8.097, 1.858, 25.947], [3.366, 0.416, 21.822], [2.841, 5.362, 25.941], [4.821, 0.483, 20.332], [1.668, 5.629, 22.316], [6.722, 8.857, 24.475], [2.876, 7.116, 23.986], [0.356, 3.609, 24.18], [2.844, 1.859, 25.94], [4.133, 7.108, 25.57], [5.285, 1.856, 25.998], [3.42, 6.97, 21.917], [9.306, 8.43, 21.833], [8.094, 8.856, 25.948], [3.566, 4.701, 18.905], [6.488, 6.975, 17.3], [0.985, 8.671, 13.137], [10.239, 5.036, 18.29], [9.044, 1.231, 12.947], [6.248, 0.119, 15.586], [7.349, 4.021, 16.942], [6.866, 8.906, 22.288], [9.214, 8.864, 18.738], [1.01, 1.205, 16.658], [2.902, 0.213, 17.615], [5.181, 8.417, 15.452], [2.801, 9.611, 14.864], [8.992, 6.768, 17.356], [5.047, 8.522, 18.612], [0.929, 5.58, 14.184], [5.197, 3.374, 19.603], [8.087, 2.018, 15.315], [9.605, 8.326, 15.115], [3.162, 6.563, 19.976], [6.201, 8.674, 12.237], [1.963, 6.726, 11.9], [0.34, 9.313, 17.037], [3.762, 7.563, 13.377], [7.776, 9.14, 16.723], [8.046, 9.717, 13.901], [7.07, 6.594, 13.22], [3.112, 4.865, 15.592], [10.1, 10.387, 20.434], [2.576, 8.247, 18.166], [7.385, 2.265, 18.667]]}, "structure_after_r2SCAN": {"cell_angstrom": [10.5, 10.5, 31.0], "elements": "O Si Si Si O O O Si O O O Si Si O Si O Si Si Si O Si O O Si O O O Si Si O O O O O Si O O Si O O Si O O O O Si O O Si O O O O Si O Si O O O Si Si O O Si O O O O O O O O Hf O O Hf O O O O Hf O O Hf Hf O Hf O O O Hf O Hf O O O O O Hf O Hf O O O Hf O O Hf O O Hf Hf O O Hf O O O O Hf Hf O O O O Hf O Hf O O Hf O O O Hf O O O Hf O Hf O O Hf Ac O Ac Ac Ac O O Ac Ac O O O O O O O O Ac O Ac Ac O O O O O Ac O Ac Ac", "tags": "111000111110010001101110010110011100010110000011001010110000011100100001212122111212211222111112212121112212111121222211221111222212112222221121111111111111111111111111111111", "positions_angstrom": [[4.185, 2.236, 11.617], [4.218, 3.826, 11.337], [6.718, 6.943, 8.941], [1.159, 3.825, 5.791], [6.919, 7.622, 5.806], [6.469, 1.469, 6.028], [9.99, 4.471, 9.824], [8.343, 4.418, 10.154], [5.014, 0.344, 13.287], [9.823, 0.873, 9.907], [8.143, 4.788, 11.718], [8.874, 3.632, 6.116], [10.361, 4.846, 8.291], [10.188, 2.085, 18.202], [3.841, 4.795, 5.594], [1.033, 4.197, 7.377], [7.846, 0.888, 6.705], [8.193, 1.224, 9.74], [6.923, 4.915, 12.778], [4.77, 3.497, 5.195], [3.364, 8.065, 14.505], [7.463, 0.522, 10.963], [7.134, 3.793, 13.976], [8.081, 8.376, 6.69], [1.217, 0.791, 8.027], [2.449, 7.156, 15.475], [1.856, 8.238, 7.208], [0.117, 3.955, 14.01], [0.494, 10.488, 9.208], [8.982, 2.022, 6.409], [10.392, 9.069, 8.66], [3.049, 4.592, 12.117], [6.136, 7.443, 10.314], [3.023, 7.891, 10.102], [2.26, 1.358, 6.925], [3.602, 4.779, 7.194], [3.718, 9.927, 8.418], [1.489, 9.942, 13.313], [2.317, 4.683, 5.002], [7.974, 2.862, 9.853], [7.954, 3.5, 15.363], [7.567, 8.204, 8.25], [1.594, 2.268, 5.776], [10.159, 4.002, 5.164], [4.715, 6.122, 5.273], [6.066, 3.047, 6.079], [1.706, 10.144, 10.208], [4.196, 10.127, 10.985], [0.318, 7.854, 7.684], [0.245, 6.421, 8.457], [2.366, 0.603, 12.582], [8.157, 9.908, 6.149], [5.538, 1.143, 17.493], [4.162, 3.597, 8.136], [9.998, 3.053, 12.876], [3.169, 9.451, 9.898], [7.372, 3.883, 5.554], [3.384, 2.216, 7.737], [7.768, 0.681, 8.291], [3.17, 9.232, 7.042], [5.41, 7.195, 6.283], [4.098, 3.994, 9.705], [7.588, 5.572, 9.294], [3.944, 0.75, 12.163], [5.585, 6.609, 7.798], [2.811, 0.039, 6.148], [5.622, 4.407, 11.94], [9.612, 7.793, 6.563], [8.996, 4.578, 7.439], [4.389, 8.449, 6.351], [5.712, 3.369, 7.65], [9.482, 4.106, 15.255], [4.058, 0.057, 25.146], [9.342, 1.705, 21.472], [5.53, 0.058, 23.761], [8.473, 10.373, 21.392], [2.765, 8.815, 25.518], [8.05, 7.057, 23.567], [4.471, 5.46, 16.866], [7.424, 10.319, 19.691], [5.708, 9.119, 19.837], [8.053, 3.558, 23.568], [1.657, 8.422, 21.833], [4.058, 3.558, 25.149], [6.642, 5.311, 24.052], [4.188, 8.654, 21.163], [2.346, 3.625, 21.414], [5.525, 7.059, 23.759], [-0.041, 1.807, 25.569], [-0.042, 8.809, 25.571], [8.824, 3.665, 21.561], [6.692, 5.224, 21.959], [3.793, 1.448, 18.372], [9.263, 5.737, 21.437], [0.338, 7.089, 19.267], [2.804, 0.059, 23.56], [5.206, 8.807, 25.574], [2.209, 0.484, 19.756], [9.31, 3.558, 25.149], [0.201, 0.124, 14.051], [1.391, 5.312, 24.047], [1.777, 5.227, 17.311], [1.318, 3.18, 14.807], [0.184, 3.65, 20.655], [1.395, 1.81, 24.046], [0.274, 7.061, 23.756], [7.07, 7.38, 19.559], [6.645, 1.808, 24.054], [6.785, 2.048, 21.941], [2.404, 3.091, 19.506], [0.263, 7.118, 21.198], [7.628, 6.976, 21.418], [5.53, 3.559, 23.762], [7.687, 3.772, 20.003], [1.394, 8.81, 24.044], [0.279, 0.06, 23.755], [-0.044, 5.309, 25.571], [5.203, 5.309, 25.575], [1.589, 1.729, 21.938], [5.602, 3.5, 21.135], [9.308, 7.059, 25.148], [8.056, 0.052, 23.568], [4.071, 4.902, 21.537], [3.237, 2.889, 17.033], [4.005, 2.248, 21.596], [0.449, 1.615, 20.031], [2.802, 3.56, 23.564], [9.312, 0.056, 25.148], [8.016, 5.311, 25.522], [8.019, 1.81, 25.523], [3.288, 0.327, 21.393], [2.762, 5.314, 25.518], [4.77, 0.403, 20.007], [1.584, 5.58, 21.904], [6.643, 8.808, 24.052], [2.798, 7.068, 23.562], [0.277, 3.561, 23.756], [2.766, 1.811, 25.517], [4.055, 7.06, 25.147], [5.206, 1.808, 25.574], [3.348, 6.84, 21.451], [9.205, 8.368, 21.39], [8.016, 8.808, 25.525], [3.411, 4.565, 18.25], [6.457, 6.768, 16.829], [0.888, 8.592, 12.667], [10.085, 4.887, 17.944], [8.621, 1.144, 12.958], [5.95, -0.118, 15.532], [7.422, 4.154, 16.742], [6.782, 8.841, 21.897], [9.162, 8.775, 18.363], [1.084, 1.128, 16.2], [2.98, 0.077, 17.215], [4.858, 8.22, 15.136], [2.578, 9.514, 14.495], [9.043, 6.702, 16.869], [4.966, 8.472, 18.171], [0.67, 5.456, 13.69], [5.069, 3.367, 19.21], [7.932, 1.872, 15.5], [9.571, 8.146, 14.813], [3.13, 6.353, 19.556], [5.962, 8.467, 12.313], [1.7, 6.549, 11.505], [0.311, 9.265, 16.71], [3.534, 7.367, 13.067], [7.61, 8.988, 16.513], [7.811, 9.455, 13.726], [6.861, 6.342, 13.471], [3.02, 4.832, 14.87], [10.064, 10.329, 20.099], [2.48, 8.109, 17.718], [7.44, 2.128, 18.288]]}, "run_times": ["melt and quench of 2 cells with the learned potential PET-MAD, 64 runs (174 atoms): 2,699 to 5,147 s each on 4 vCPUs (AMD EPYC, Intel Xeon).", "r²SCAN relaxation, 128 runs (174 atoms): 419 to 4,135 s each on 16 vCPUs (AMD EPYC, Intel Xeon).", "a step, with no result as it stopped with an error, 8 runs: 7 to 9 s each on 16 vCPUs (AMD EPYC, Intel Xeon)."]}